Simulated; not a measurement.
{"material": "amorphous SiO₂/largely crystalline HfO₂ with an oxide layer of 50% Ge and 50% Ho", "family": "dipole layers between amorphous silica and largely crystalline hafnia", "design": {"dopant": "Ho", "codopant": "Ge", "share": 50}, "added_cations_1e14_per_cm2": {"Ge": 3.63, "Ho": 3.63}, "method": "Learned potentials made this structure. NEP89 quenched the two films, and PET-MAD relaxed them, and then, with every mass set to 25 u, melted the middle of the stack at 5000 K, held it at 3200 K for 4.5 ps, cooled it to 1400 K in 9 ps and then to 100 K, and relaxed it. r²SCAN in our DFT code at 500 eV (PAW, Γ point, dipole correction) then relaxed it for up to 12 steps, towards 0.12 eV/Å. Atoms tagged 0 stayed where the potentials put them, and those tagged 2 moved as one body. The undoped stacks' and crystalline oxides' values were calculated beforehand in our DFT code, with the same PAW files. A threshold shift is the vacuum step of a blank, which is the same stack with a layer of HfO₂, less this stack's. The learned potential is poor for open 4f shells, so it melted Y in place of Ho, and only the DFT relaxation tells the two apart. There Ho is trivalent, with its 4f electrons held in the core, so their levels are left out of the gap.", "check_against_measurements": "This method missed its check: for six elements, differences between mean shifts were 0.32 V off, where 0.25 was allowed and predicting no change gives 0.44. That supports a large change's direction, and not its size. The other quantities are unchecked. No measured shift was compared for Ge. No measured shift was compared for Ho.", "limits": "There is no silicon channel, gate metal or fixed charge, and the layer was put at the interface by hand. The potentials have no explicit long-range electrostatics. PET-MAD's energies favour large dipoles more than r²SCAN's do, so it probably exaggerates differences between layers. The slab's free faces can set its gap. The melt's height is fixed by an assumed volume for each oxide, which the added thickness mostly repeats.", "note": "This is one small glass. Its step scatters from glass to glass by 0.6 to 1.2 V, depending on the layer, so only the mean of many is a prediction. A state's shares are as our DFT code divides it among the atoms, and another division would give other shares.", "caution": "Some of these results are doubtful; see the notes after them.", "zero_of_the_shifts": "The blank only adds HfO₂ to HfO₂, which should shift nothing, yet its vacuum step lies 0.26 ± 0.05 V from that of the stack with no layer, for an unknown cause. So the zero of these shifts is unsure by about that much, and those from the blank were mostly more negative than the measured ones. This layer's mean shift is negative from the blank and positive from the stack with no layer, so the calculation doesn't show which way it moves a threshold.", "threshold_shift_of_all_cells_V": {"mean": -0.225, "standard_error": 0.069, "cells": 126, "mean_from_the_stack_with_no_layer": 0.033}, "r2SCAN": {"vacuum_step_hafnia_less_silica_eV": -1.912, "slab_gap_eV": 4.006, "highest_filled_state_shares": {"O": 0.95, "Si": 0.02, "Hf": 0.01, "Ge": 0.0, "Ho": 0.01}, "lowest_empty_state_shares": {"O": 0.43, "Si": 0.0, "Hf": 0.52, "Ge": 0.03, "Ho": 0.01}, "threshold_shift_V": 0.29, "largest_force_left_eV_per_angstrom": 0.705, "dopants": {"Ge": {"effective_coordination_number": 4.15, "oxygen_bond_angstrom": 1.771, "share_of_its_oxygens_on_Si": 0.12, "share_of_its_oxygens_on_Hf": 0.75}, "Ho": {"effective_coordination_number": 5.57, "oxygen_bond_angstrom": 2.275, "share_of_its_oxygens_on_Si": 0.33, "share_of_its_oxygens_on_Hf": 0.71}}, "Si_O_Si_bridges": 42, "oxygens_on_one_Si": 12, "O_O_bonds": 0}, "structure_from_the_learned_potentials": {"cell_angstrom": [10.5, 10.5, 29.0], "elements": "O Si O Si O O O Si Si Si Si O O O O O O O Si O O O O O O O O Si Si O O O Si Si Si Si O O O O O Si O Si Si O O Si O O O Si Si Si O O Si O O O O O O O O O O Si Si O O Si O O O O Hf O Hf O Hf O O O O O O O Hf O O O O Hf O Hf Hf Hf Hf Hf O O O O O O O O Hf Hf O O O O O O O O Hf Hf O O Hf O Hf O O Hf O Hf O Hf O O Hf O Hf O Hf Hf O Hf O O O O O O O Ge Ho O Ge Ho O O O O O Ho Ge O O Ho Ge O", "tags": "1110001101110111100011001101110100101100111100011110000000010000010000011221121111111212211212212211222212111121112221121222222221121121221211221111111111111111111111", "positions_angstrom": [[6.131, 7.321, 11.576], [2.911, 10.187, 12.025], [6.178, 2.861, 9.318], [8.991, 2.382, 6.423], [5.299, 9.043, 7.323], [9.316, 6.219, 5.338], [9.928, 1.44, 12.641], [8.73, 2.236, 11.903], [4.609, 7.704, 7.906], [0.808, 5.618, 10.361], [5.857, 4.297, 9.993], [1.72, 9.554, 9.217], [9.418, 9.768, 7.685], [9.86, 4.025, 14.619], [7.127, 5.299, 9.814], [1.549, 7.037, 10.038], [4.475, 5.03, 9.529], [3.86, 3.095, 8.211], [1.38, 1.75, 6.782], [6.755, 5.609, 5.33], [0.653, 5.685, 12.036], [4.565, 7.8, 9.531], [10.026, 8.776, 5.336], [5.055, 3.831, 6.071], [8.511, 7.015, 12.78], [8.235, 1.621, 10.425], [8.08, 2.36, 7.777], [4.613, 7.816, 11.169], [9.674, 7.649, 15.952], [1.651, 9.03, 11.845], [10.437, 7.407, 7.535], [9.181, 3.807, 11.746], [5.292, 5.45, 6.004], [2.692, 6.386, 6.354], [2.451, 0.493, 9.307], [8.342, 5.941, 8.963], [4.512, 8.736, 17.629], [9.808, 5.61, 9.699], [0.071, 2.704, 6.696], [8.96, 0.892, 5.719], [1.866, 4.482, 9.813], [6.272, 3.652, 12.934], [10.17, 8.004, 17.517], [1.146, 8.564, 10.337], [9.948, 10.167, 6.187], [8.339, 5.241, 7.522], [8.464, 3.611, 5.504], [7.318, 1.732, 9.063], [5.569, 3.952, 11.528], [0.249, 7.184, 14.828], [2.744, 0.283, 13.519], [4.161, 2.634, 6.689], [5.199, 0.071, 7.838], [8.218, 5.172, 5.903], [0.951, 0.298, 6.184], [2.693, 2.35, 6.017], [10.4, 7.28, 5.904], [2.547, 5.174, 7.448], [3.906, 0.121, 8.816], [10.065, 8.675, 10.063], [8.208, 7.57, 8.804], [5.4, 6.366, 7.37], [3.919, 6.022, 5.32], [6.625, 0.3, 8.545], [1.715, 1.569, 8.346], [2.546, 0.84, 10.906], [4.995, 1.237, 6.711], [9.597, 8.398, 8.535], [3.162, 4.442, 8.775], [3.12, 7.67, 7.248], [1.366, 6.71, 5.503], [6.925, 6.769, 12.872], [5.264, 6.317, 19.994], [1.765, 9.656, 23.675], [1.766, 6.158, 23.68], [2.224, 2.724, 15.674], [4.294, 4.503, 19.498], [1.764, 2.656, 23.676], [6.323, 2.484, 17.964], [0.12, 2.513, 20.015], [3.662, 1.056, 19.623], [2.853, 6.038, 19.857], [3.362, 5.667, 14.529], [7.11, 7.787, 17.983], [0.765, 4.836, 18.218], [4.17, 4.408, 21.666], [9.942, 0.295, 17.755], [9.42, 4.414, 21.665], [2.916, 7.907, 23.251], [5.047, 0.787, 18.203], [0.063, 9.685, 19.927], [9.424, 7.906, 21.667], [7.897, 9.906, 19.541], [2.912, 0.906, 23.248], [6.691, 0.909, 21.863], [9.552, 4.151, 19.358], [0.33, 9.656, 22.146], [5.581, 6.158, 22.15], [3.902, 7.954, 19.524], [6.265, 9.593, 18.307], [9.417, 0.913, 21.663], [1.445, 4.408, 21.861], [9.456, 9.66, 23.614], [9.454, 2.66, 23.616], [1.519, 10.072, 16.048], [9.458, 6.158, 23.622], [5.91, 4.414, 18.272], [5.284, 5.829, 16.217], [1.199, 9.635, 18.155], [1.777, 3.001, 17.751], [6.695, 4.409, 21.86], [0.05, 6.303, 20.041], [2.813, 2.92, 19.558], [2.097, 7.728, 18.217], [4.166, 0.908, 21.666], [7.017, 6.158, 23.679], [4.207, 9.659, 23.624], [3.568, 6.944, 11.99], [9.419, 5.228, 13.06], [8.162, 0.908, 23.248], [2.738, 9.687, 19.674], [4.207, 6.155, 23.619], [8.166, 7.907, 23.25], [1.45, 7.907, 21.86], [2.913, 4.406, 23.25], [7.014, 2.66, 23.677], [6.697, 7.906, 21.862], [5.577, 2.659, 22.15], [7.016, 9.656, 23.677], [9.242, 0.886, 19.617], [10.161, 3.025, 17.412], [5.578, 9.657, 22.151], [2.223, 0.996, 18.043], [8.14, 2.566, 19.152], [0.327, 2.658, 22.147], [8.304, 5.622, 18.897], [8.164, 4.408, 23.249], [1.441, 0.907, 21.859], [3.985, 3.895, 15.626], [0.329, 6.159, 22.15], [5.316, 2.619, 19.947], [7.086, 5.866, 17.28], [4.172, 7.913, 21.669], [4.204, 2.657, 23.618], [3.282, 4.371, 17.548], [7.134, 5.087, 13.178], [8.989, 9.137, 15.506], [5.14, 3.501, 14.024], [5.317, 9.448, 20.066], [9.173, 3.216, 15.985], [2.013, 7.089, 13.463], [7.351, 2.424, 12.846], [8.852, 0.119, 16.387], [3.592, 10.182, 15.936], [8.547, 6.468, 16.029], [3.616, 8.279, 14.878], [4.281, 9.399, 11.65], [9.326, 1.491, 15.372], [6.115, 7.352, 14.148], [8.885, 7.833, 19.445], [1.414, 6.278, 18.921], [7.271, 0.501, 17.035], [5.066, 2.485, 16.428], [0.877, 1.263, 14.288], [4.632, 6.858, 14.96], [7.636, 3.729, 16.578]]}, "structure_after_r2SCAN": {"cell_angstrom": [10.5, 10.5, 29.0], "elements": "O Si O Si O O O Si Si Si Si O O O O O O O Si O O O O O O O O Si Si O O O Si Si Si Si O O O O O Si O Si Si O O Si O O O Si Si Si O O Si O O O O O O O O O O Si Si O O Si O O O O Hf O Hf O Hf O O O O O O O Hf O O O O Hf O Hf Hf Hf Hf Hf O O O O O O O O Hf Hf O O O O O O O O Hf Hf O O Hf O Hf O O Hf O Hf O Hf O O Hf O Hf O Hf Hf O Hf O O O O O O O Ge Ho O Ge Ho O O O O O Ho Ge O O Ho Ge O", "tags": "1110001101110111100011001101110100101100111100011110000000010000010000011221121111111212211212212211222212111121112221121222222221121121221211221111111111111111111111", "positions_angstrom": [[6.025, 7.124, 11.726], [2.953, 10.081, 11.912], [6.153, 2.882, 9.212], [8.991, 2.382, 6.423], [5.299, 9.043, 7.323], [9.316, 6.219, 5.338], [9.949, 1.301, 12.247], [8.723, 2.201, 11.732], [4.609, 7.704, 7.906], [0.781, 5.554, 10.339], [5.858, 4.294, 9.936], [1.737, 9.507, 9.179], [9.418, 9.768, 7.685], [9.915, 3.314, 14.283], [7.112, 5.309, 9.8], [1.507, 6.981, 9.984], [4.469, 5.039, 9.52], [3.86, 3.095, 8.211], [1.38, 1.75, 6.782], [6.755, 5.609, 5.33], [0.617, 5.573, 11.984], [4.617, 7.745, 9.526], [10.026, 8.776, 5.336], [5.055, 3.831, 6.071], [8.385, 6.772, 12.826], [8.19, 1.584, 10.316], [8.08, 2.36, 7.777], [4.585, 7.655, 11.159], [9.494, 6.894, 15.506], [1.656, 8.977, 11.798], [10.437, 7.407, 7.535], [9.126, 3.771, 11.659], [5.292, 5.45, 6.004], [2.692, 6.386, 6.354], [2.436, 0.462, 9.27], [8.342, 5.941, 8.963], [4.594, 7.47, 17.075], [9.799, 5.579, 9.656], [0.071, 2.704, 6.696], [8.96, 0.892, 5.719], [1.856, 4.43, 9.79], [6.257, 3.443, 12.829], [10.051, 7.213, 17.013], [1.148, 8.508, 10.287], [9.948, 10.167, 6.187], [8.339, 5.241, 7.522], [8.464, 3.611, 5.504], [7.276, 1.738, 9.005], [5.579, 3.851, 11.444], [0.124, 6.426, 14.438], [2.807, 0.219, 13.377], [4.161, 2.634, 6.689], [5.199, 0.071, 7.838], [8.218, 5.172, 5.903], [0.951, 0.298, 6.184], [2.693, 2.35, 6.017], [10.4, 7.28, 5.904], [2.547, 5.174, 7.448], [3.906, 0.121, 8.816], [10.069, 8.672, 10.06], [8.208, 7.57, 8.804], [5.4, 6.366, 7.37], [3.919, 6.022, 5.32], [6.625, 0.3, 8.545], [1.715, 1.569, 8.346], [2.56, 0.779, 10.868], [4.995, 1.237, 6.711], [9.597, 8.398, 8.535], [3.162, 4.442, 8.775], [3.12, 7.67, 7.248], [1.366, 6.71, 5.503], [6.807, 6.519, 13.013], [5.157, 5.425, 19.409], [1.641, 8.767, 23.073], [1.642, 5.269, 23.078], [2.04, 2.149, 15.279], [4.173, 3.632, 18.94], [1.64, 1.767, 23.074], [6.135, 1.59, 17.332], [0.012, 1.649, 19.408], [3.567, 0.154, 19.01], [2.703, 5.183, 19.338], [3.196, 5.504, 14.574], [7.166, 6.944, 17.386], [0.539, 4.014, 17.63], [4.046, 3.519, 21.064], [9.811, -0.548, 17.185], [9.296, 3.525, 21.063], [2.792, 7.018, 22.649], [4.852, -0.213, 17.47], [-0.045, 8.836, 19.32], [9.3, 7.017, 21.064], [7.76, 9.037, 18.958], [2.789, 0.018, 22.646], [6.567, 0.02, 21.26], [9.346, 3.254, 18.803], [0.206, 8.767, 21.544], [5.457, 5.269, 21.548], [3.768, 7.029, 18.933], [6.19, 8.672, 17.702], [9.293, 0.024, 21.061], [1.321, 3.519, 21.259], [9.333, 8.771, 23.012], [9.331, 1.772, 23.014], [1.28, 9.428, 15.454], [9.334, 5.269, 23.02], [5.804, 3.508, 17.736], [5.126, 5.178, 16.016], [1.087, 8.79, 17.455], [1.587, 2.223, 17.309], [6.571, 3.52, 21.258], [-0.05, 5.476, 19.467], [2.709, 2.024, 19.039], [1.984, 6.831, 17.581], [4.043, 0.019, 21.064], [6.894, 5.269, 23.077], [4.084, 8.77, 23.022], [3.46, 6.777, 11.847], [9.428, 5.074, 13.136], [8.038, 0.02, 22.646], [2.64, 8.809, 18.946], [4.084, 5.266, 23.017], [8.043, 7.018, 22.648], [1.326, 7.018, 21.258], [2.789, 3.517, 22.648], [6.89, 1.771, 23.075], [6.574, 7.018, 21.26], [5.453, 1.77, 21.548], [6.892, 8.768, 23.074], [9.107, 0.008, 19.025], [9.964, 2.126, 16.918], [5.454, 8.768, 21.549], [2.155, 0.201, 17.405], [7.968, 1.687, 18.603], [0.204, 1.769, 21.545], [8.159, 4.775, 18.405], [8.041, 3.52, 22.647], [1.318, 0.018, 21.257], [3.781, 3.483, 15.256], [0.206, 5.27, 21.548], [5.19, 1.642, 19.299], [6.993, 5.004, 16.778], [4.048, 7.024, 21.067], [4.08, 1.768, 23.016], [3.056, 3.701, 17.179], [7.036, 4.842, 13.259], [8.786, 8.322, 15.036], [5.036, 3.14, 13.805], [5.179, 8.582, 19.434], [9.03, 2.442, 15.467], [2.05, 6.971, 13.394], [7.374, 2.257, 12.743], [8.732, -0.644, 15.809], [3.393, 10.244, 15.497], [8.51, 5.582, 15.456], [3.56, 8.138, 14.693], [4.296, 9.253, 11.609], [9.144, 0.731, 14.8], [6.025, 7.02, 14.353], [8.819, 7.001, 18.89], [1.296, 5.408, 18.333], [7.143, -0.292, 16.477], [4.63, 1.746, 15.972], [0.72, 0.947, 13.846], [4.471, 6.687, 15.219], [7.456, 2.904, 16.012]]}, "notes_on_the_results": {"known_limit": "Where our DFT code holds a lanthanide's 4f shell in the core, it uses pslibrary's PAW files with an added f projector. That projector was set by agreement with VASP, so a repeat in VASP isn't wholly independent. "}, "run_times": ["melt and quench of 2 cells with the learned potential PET-MAD, 64 runs (166 atoms): 2,345 to 5,804 s each on 4 vCPUs (AMD EPYC, Intel Xeon).", "r²SCAN relaxation in our DFT code, 127 runs (166 atoms): 104 to 1,293 s each on 16 vCPUs (AMD EPYC, Intel Xeon).", "HSE06 single point in our DFT code, 4 runs (166 atoms): 643 to 992 s each on 16 vCPUs (AMD EPYC)."]}